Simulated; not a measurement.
{"formula": "Ni2AuTe3", "space_group": "P-3m1", "property": "band gap", "method": {"name": "HSE06, without phonons or spin–orbit coupling, but for the values that name the coupling", "program": "dft", "known_error": "In our tests HSE06 closed several narrow gaps, of up to 0.3 eV, and an optical one of 0.75 eV. A zero can also be false where the real crystal has a lower symmetry."}, "notes": ["The calculation keeps the crystal's symmetry, so it could miss a gap that needs orbitals or charges to order, or atoms to pair."], "values": {"band_gap_eV": 0.0, "band_gap_with_spin_orbit_eV": 0.0}, "structure": {"cell": {"a": 7.603, "c": 5.146}, "sites": [["Ni", "1a", 0, 0, 0], ["Ni", "3e", 0.5, 0, 0], ["Au", "2d", "1/3", "2/3", 0.3114], ["Te", "6i", 0.1747, 0.8253, 0.7592]], "relaxed_in": "r²SCAN", "starting_structure": "a calculated one from the Alexandria database"}, "ground_state": {"method": "r²SCAN", "program": "dft", "energy_above_hull_meV_per_atom": 79, "band_gap_eV": 0.0, "band_gap_with_spin_orbit_eV": 0.0, "magnetic_order": "none"}, "notes_on_the_results": {"notes": ["When HSE06 is made self-consistent with spin–orbit coupling, there is still no gap."]}, "run_times": {"this_property": ["HSE06 single point with band energies (12 atoms, 72 k-points, bands at 4 k-points): 39 s on 16 vCPUs (AMD EPYC).", "HSE06 single point (12 atoms, 72 k-points): 71 s on 16 vCPUs (Intel Xeon).", "r²SCAN+SOC single point with band energies (12 atoms, 144 k-points, with a search for the band edges over many further k-points): 14 s on 16 vCPUs (AMD EPYC).", "HSE06+SOC single point (12 atoms, 72 k-points): 4.1 min on 32 vCPUs (AMD EPYC).", "Together these used 2.7 vCPU-hours."]}}